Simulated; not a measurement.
{"formula": "AgNb2F12", "space_group": "P-1", "property": "lattice thermal conductivity", "of": {"temperature_K": 600}, "method": {"name": "the phonons' Boltzmann equation with three-phonon, four-phonon and isotope scattering but none by spins, and wave-like tunnelling between branches, on forces from r²SCAN+rVV10", "program": "The DFT code, phono3py 4.13 and FourPhonon 1.3, with our own scripts for the force constants", "known_error": "In our tests near 300 K, some in PBEsol, crystals that were too anharmonic for this method or had imaginary modes came out at 0.3 to 4 times the measured value."}, "notes": ["The crystal is taken as perfectly ordered, and any mixing of its elements on one kind of site, as in a solid solution, would usually lower the conductivity, and greatly if their masses differ widely.", "The forces are those of the ferromagnetic state that was calculated, at 0 K. Heat that the spins carry is left out, and so is their scattering of phonons. That scattering would lower the lattice's part, above all where the spins are disordered. In our test at 300 K, MnF₂, MnO and MnTe, and NiO and Fe₂O₃ with a U, came out at 0.7 to 1.4 times their measured conductivities, but Cr₂O₃ at 3.4 times.", "An element's sites are numbered in the order in which the structure lists them.", "Wavevectors q are in the reciprocal axes of the conventional cell.", "The remaining notes are on the crystal's structure and ground state.", "Without a U, the gap in r²SCAN+rVV10 of a compound with moments on an open d shell can be several times too narrow.", "r²SCAN+rVV10 can choose the wrong magnetic order, or give one to a crystal that really has none."], "caution": "Some of these results are doubtful; see the notes after them.", "structure": {"cell": {"a": 4.973, "b": 5.422, "c": 8.81, "alpha": 76.46, "beta": 88.35, "gamma": 65.26}, "sites": [["Ag", "1a", 0, 0, 0], ["Nb", "2i", 0.2326, 0.5262, 0.7211], ["F", "2i", 0.1677, 0.2449, 0.2736], ["F", "2i", 0.1807, 0.2804, 0.6239], ["F", "2i", 0.1997, 0.2779, 0.9244], ["F", "2i", 0.2873, 0.7415, 0.8659], ["F", "2i", 0.2954, 0.7512, 0.5453], ["F", "2i", 0.3526, 0.6892, 0.2254]], "relaxed_in": "r²SCAN+rVV10", "starting_structure": "a guess, made by putting other elements into another crystal's structure, and relaxing or resizing it with learned potentials"}, "values": {"conductivity_W_per_m_K": null}, "ground_state": {"method": "r²SCAN+rVV10", "program": "dft", "energy_above_hull_meV_per_atom": 0, "magnetic_order": "ferromagnetic", "kind_of_order_is_decided_in_this_method": false}, "notes_on_the_results": {"notes": ["The conductivity isn't settled, since at 600 K the calculated widths of its phonons are on average 25.8% of their frequencies, counting none as over 100%, and we trust this perturbation theory only up to 8%. Without four-phonon scattering, whose calculated rates are unsure once they are so high, the mean width would be 10.2%. The fitted force constants give no imaginary phonon.", "Much of the heat would pass by tunnelling between modes, which this method overestimates in a crystal of weakly bound layers, chains or molecules. The solution itself came to 0.79 W/(m K), as a mean over directions. That and the figures below may be far off, and count as no values. In our tests, crystals that were too anharmonic mostly came out at 0.4 to 0.9 times their measured conductivities, but CuI at 4 times. The force constants were fitted to the forces in 142 randomly displaced supercells, with Born charges found by perturbation theory with PBEsol+U, on the crystal as relaxed in that, with a U of 5 eV on Ag.", "By direction, the solution came to 0.76 W/(m K) along a, 0.92 along b and 0.73 along c, and its principal values are 0.64, 0.80 and 0.92. The lowest lies 40° from the normal to a and b. The lowest isn't settled, since much of it is tunnelling between modes, which this method overestimates across weakly bound layers or chains.", "The heat capacity is 2.80 MJ/(m³ K). In displacements as large as classical thermal motion's, the cubic forces are 27% of the harmonic ones. The strongest bonds set that figure, which says little of a loosely held atom. Over all the modes, most of which carry little heat, the phonons' widths are on average 25.8% of their frequencies, and would be 10.2% without four-phonon scattering. Four-phonon collisions make 44% of the scattering of those that carry the heat.", "Half of the heat is carried by phonons below 39 cm⁻¹, and nine tenths below 500, in a spectrum that reaches 743 and whose widest gap runs from 550 to 595. Half is carried by free paths of over 1.0 nm, in modes that hold 1.7% of the heat capacity. Half is carried by phonons that are faster than 1.7 km/s, and half by those that live longer than 0.71 ps. These medians follow whichever modes still carry the heat, so more scattering can raise them.", "By frequency, in steps of 100 cm⁻¹ from zero, the shares of the heat are 70, 7, 4, 2, 8, 3 and 5%, with 2% above 700. By branch, counted from the lowest at each wavevector, the first 6 carry 21, 22, 19, 2, 1 and 1%, and the other 39 together 33%.", "These are the 8 modes with the largest shares of the heat on this mesh of 495 wavevectors, each with its number of equivalent wavevectors, its frequency, speed and lifetime, and their joint share: branch 3 at q = (0, 1/9, 0), ×2, 25 cm⁻¹, 3.1 km/s, 3.3 ps, 2.3%; branch 3 at q = (1/11, 1/9, 0), ×2, 22 cm⁻¹, 2.8 km/s, 3.0 ps, 1.8%; branch 1 at q = (1/11, 0, 0), ×2, 9 cm⁻¹, 2.0 km/s, 5.7 ps, 1.6%; branch 3 at q = (1/11, 0, 0), ×2, 16 cm⁻¹, 2.5 km/s, 3.8 ps, 1.6%; branch 2 at q = (0, 1/9, 0), ×2, 14 cm⁻¹, 1.9 km/s, 5.9 ps, 1.6%; branch 2 at q = (1/11, 0, 0), ×2, 14 cm⁻¹, 2.4 km/s, 3.8 ps, 1.4%; branch 3 at q = (0, 0, 1/5), ×2, 22 cm⁻¹, 2.7 km/s, 2.4 ps, 1.4%; branch 2 at q = (1/11, 1/9, 0), ×2, 14 cm⁻¹, 2.0 km/s, 4.4 ps, 1.3%. The modes nearest Γ also stand for the longer waves that the mesh misses, so their shares, and those of the lowest frequencies, depend on the mesh. The four-phonon rates are sampled at random, so the lifetime and share of a mode that is scattered mostly that way can be far off.", "It would be 32% higher without four-phonon scattering, the same with one isotope of each element, and the same by relaxation times. Tunnelling between modes gives 76% of it, or 0.60 W/(m K), which is left out of the shares of the heat above. Our own correction for the longest sound waves, which phono3py's mesh samples poorly, gives 3% of the conductivity. In grains of 100 nm, whose walls scatter every phonon, it is 0.78 W/(m K), or 99% as much. That includes 0.60 W/(m K) of tunnelling, which was calculated again with the walls' scattering added to the modes' widths. Of the heat in those grains, tunnelling aside, half is carried below 41 cm⁻¹ and nine tenths below 502, and the lowest three branches carry 61%. Tunnelling isn't calculated again for the mean values without four-phonon scattering and with one isotope of each element, but is held at 0.60 W/(m K).", "By the fitted force constants, the lowest optical mode at Γ is 58 cm⁻¹, with 66% of its kinetic energy on F (28% on F1 and 13% on F4) and 34% on Nb; and the lowest mode of the waves that double the cell, at q = (0, 0, 1/2), is 19 cm⁻¹, moving the atoms mostly along b, with 41% of its kinetic energy on F, 32% on Nb and 27% on Ag. Under 40 cm⁻¹ the fit can be off by tens of cm⁻¹, and can hide a weak instability. A mode can be low because its atoms are heavy, so these shares needn't show which atom is held most loosely.", "At 600 K its phonons are strongly damped. Heat then also shifts their frequencies, which is left out, and can change the value by a third or more.", "A separate calculation of its harmonic spectrum, by frozen waves, found no imaginary mode at its own wavevectors.", "The remaining notes are on the crystal's structure and ground state.", "The magnetic order is undecided, since the lowest states are too close to rank with confidence."]}, "run_times": {"this_property": ["Drawing of randomly displaced supercells: 3 s on 4 vCPUs (AMD EPYC).", "r²SCAN+rVV10 single point, 146 runs (spin-polarised): from 9 s (45 atoms, 2×2×2 k-mesh) to 54 s (45 atoms, 3×3×3 k-mesh) on 16 vCPUs, summing to 55 min.", "PBEsol+U single point, 4 runs (15 atoms, spin-polarised): from 9 s (24 k-points, light settings) to 17 s (48 k-points) on 4 vCPUs (AMD EPYC), summing to 49 s.", "PBEsol+U search for the lowest filling of the orbitals, 2 runs (15 atoms, spin-polarised, light settings): 7 s (12 k-points) and 18 s (18 k-points) on 4 vCPUs (AMD EPYC).", "PBEsol+U relaxation, 3 runs (15 atoms, spin-polarised): from 11 s (48 k-points, 2 steps) to 24 s (168 k-points, 2 steps) on 16 vCPUs (AMD EPYC), summing to 58 s.", "PBEsol+U single point with band energies, 2 runs (15 atoms, 168 k-points, spin-polarised): 15 s (bands at 145 k-points) and 26 s (bands at 75 k-points) on 16 vCPUs (AMD EPYC).", "PBEsol+U DFPT permittivity and Born charges with their ground state (15 atoms, 75 k-points, further k-points of its own for the field's response, spin-polarised): 49 s on 16 vCPUs (AMD EPYC).", "phono3py and FourPhonon, phonon Boltzmann transport with three-phonon scattering and randomly sampled four-phonon processes, after a fit of force constants to given forces (15 atoms, 495 three-phonon q-points): 11 min on 16 vCPUs (AMD EPYC).", "Together these used 18 vCPU-hours."]}}